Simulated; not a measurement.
{"formula": "LaIr2Al3", "space_group": "C2/m", "property": "plasma frequency and Fermi velocity", "method": {"name": "r²SCAN", "program": "The DFT code and BoltzTraP2 26.3.1", "known_error": "In our tests on 28 metals, its plasma frequencies missed the measured ones by 13% in the median and were mostly too high, most of all in the magnets Fe and FeSn, at 1.7 and 2.6 times the measured."}, "notes": ["BoltzTraP2 interpolated the bands from 1527 irreducible k-points. The sums over the Fermi surface are at 300 K, without spin–orbit coupling. The plasma frequency is Drude's, unscreened. All electrons are taken to have one mean free path λ, which isn't calculated. Correlations that make electrons heavier are left out."], "structure": {"cell": {"a": 16.507, "b": 4.149, "c": 10.091, "beta": 105.91}, "sites": [["La", "2a", 0, 0, 0], ["La", "4i", 0.1615, 0, 0.713], ["Ir", "4i", 0.1902, 0, 0.1292], ["Ir", "4i", 0.3633, 0, 0.5446], ["Ir", "4i", 0.474, 0, 0.2284], ["Al", "2d", 0, 0.5, 0.5], ["Al", "4i", 0.0491, 0, 0.3441], ["Al", "4i", 0.2166, 0, 0.398], ["Al", "4i", 0.3226, 0, 0.0302], ["Al", "4i", 0.3707, 0, 0.7885]], "relaxed_in": "r²SCAN", "starting_structure": "a calculated one from the Alexandria database"}, "values": {"plasma_frequency_eV": 3.43, "rms_fermi_velocity_1e5_m_per_s": 4.29, "resistivity_times_mean_free_path_1e-16_ohm_m2": 19.4, "lowest_plasma_frequency_eV": 1.98, "highest_plasma_frequency_eV": 5.12, "resistivity_times_mean_free_path_along_best_axis_1e-16_ohm_m2": 9.33, "resistivity_times_mean_free_path_along_worst_axis_1e-16_ohm_m2": 45.6}, "ground_state": {"method": "r²SCAN", "program": "dft", "energy_above_hull_meV_per_atom": 46, "magnetic_order": "none"}, "notes_on_the_results": {"notes": ["The plasma frequency is 5.12 eV along b, 2.29 at 18° from c and 1.98 at 18° from the normal to the bc plane, with a root mean square of 3.43. On their own k-mesh, these sums have 0.45 states per eV and atom at the Fermi level.", "The resistivity times λ is 9.33 × 10⁻¹⁶ Ω m² along b, 39.2 at 21° from c and 45.6 at 2° from [101], with a harmonic mean of 19.4.", "The remaining notes are on the crystal's structure and ground state.", "Another structure of this formula, one from Alexandria in space group Cmcm, lies 35 meV per atom below the crystal."]}, "run_times": {"this_property": ["r²SCAN single point with band energies, 8 runs (18 atoms, 144 k-points): from 14 s (bands at 69 k-points) to 95 s (bands at 320 k-points) on 16 vCPUs, summing to 4.6 min.", "BoltzTraP2, band interpolation and Boltzmann transport, 4 runs (18 atoms, 10 bands): from 2 s (69 irreducible k-points) to 16 s (1,527 irreducible k-points) on 4 vCPUs (AMD EPYC), summing to 23 s.", "Together these used 75 vCPU-minutes."]}}